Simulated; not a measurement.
{"formula": "LaMg2Sb2", "space_group": "P-3m1", "property": "phonon-limited electrical resistivity", "method": {"name": "Harmonic phonons and their coupling to the electrons by linear response in r²SCAN, without spin–orbit coupling, and then the Boltzmann equation, whose result our own script scales to the converged plasma energy", "program": "dft", "known_error": "In our tests it gave 0.35 to 1.6 times the measured resistivities of 37 compounds, and typically 0.85 times."}, "notes": ["The mesh of phonons stands for a supercell 11 Å wide. The electrons' smearing of 0.4 eV, with which the phonons were calculated, can hide a weak charge-density wave. For the sums over the Fermi surface, the phonons and their coupling were interpolated onto a much denser mesh.", "The resistivity that is given without an axis is the inverse of the conductivity's mean over directions, the mean free path is a mean too, and the plasma energy a root mean square.", "In our tests on 20 superconductors, λ in r²SCAN was typically 1.5 times the value inferred from experiment."], "caution": "Some of these results are doubtful; see the notes after them.", "structure": {"cell": {"a": 4.672, "c": 7.61}, "sites": [["La", "1a", 0, 0, 0], ["Mg", "2d", "1/3", "2/3", 0.3644], ["Sb", "2d", "1/3", "2/3", 0.7455]], "relaxed_in": "r²SCAN+rVV10", "starting_structure": "a calculated one from the Alexandria database"}, "values": {"resistivity_300K_microohm_cm": 63, "resistivity_by_axis_300K_microohm_cm": {"a": 44, "c": 550}, "resistivity_rise_300K_percent_per_K": 0.34, "resistivity_77K_microohm_cm": 14, "resistivity_of_8nm_wire_along_best_of_three_axes_300K_microohm_cm": 59, "current_weighted_mean_free_path_300K_nm": 4.2, "drude_lifetime_300K_fs": 7.5, "electronic_thermal_conductivity_by_wiedemann_franz_300K_W_per_m_K": 12, "plasma_energy_eV": 3.2, "plasma_energy_by_axis_eV": {"a": 3.9, "c": 0.98}, "root_mean_square_fermi_speed_1e6_m_per_s": 0.54, "states_of_both_spins_at_fermi_level_per_eV_per_atom": 0.4, "electron_phonon_coupling_lambda": 0.44, "transport_electron_phonon_coupling": 0.55, "phonon_energy_below_which_half_of_the_transport_coupling_lies_meV": 7.4, "phonon_energy_below_which_half_of_the_resistivity_at_77K_lies_meV": 7.0}, "ground_state": {"method": "r²SCAN+rVV10", "program": "dft", "energy_above_hull_meV_per_atom": 0, "magnetic_order": "none"}, "notes_on_the_results": {"notes": ["The values aren't for the structure given, but for the one to which it relaxes again in r²SCAN without dispersion forces, where its volume is 1.1% larger.", "In μΩ cm, the resistivity is 1207 times the transport coupling, λ_tr, over the square of the plasma energy in eV, times 0.98 for how fully 300 K excites the phonons, and times 1.00 for the rest: the current favours the states that scatter least, and the bands change within kT of the Fermi level. The rise with temperature and the value at 77 K are by Ziman's formula, which at 77 K lay 10 to 80% above the full Boltzmann equation in our tests.", "The wire is a square one along a, the best of three directions at right angles, whose walls scatter every electron diffusely. Wires in other directions may differ: in our two tests on cubic metals, they gave up to 7% more in NiAl, and about twice as much in ReO₃.", "The mean free path isn't scaled to the converged plasma energy, and its convergence with the mesh for the Fermi surface wasn't checked. With an eighth of the points on the mesh for the Fermi surface, the resistivity comes out 3% higher, and changes by up to 5% along single directions, and the wire's differs by 4%. The full mesh's density of states is within 3% of the converged one. The phonons' own mesh wasn't refined. The phonons were calculated directly at none of the wavevectors that would double the primitive cell, so an instability there could be missed."]}, "run_times": {"this_property": ["r²SCAN single point (5 atoms, 75 k-points): 5 s on 4 vCPUs (Intel Xeon 6975P-C).", "r²SCAN single point (5 atoms, 756 k-points): 3 s on one H100 GPU.", "r²SCAN relaxation (5 atoms, 320 k-points, 5 steps): 9 s on 4 vCPUs (Intel Xeon 6975P-C).", "r²SCAN DFPT electron–phonon coupling with its ground state, Boltzmann resistivity and Eliashberg equations (5 atoms, 243 k-points, 9-point q-mesh, 4,608-point fine k- and q-mesh): 9.2 min on 16 vCPUs (AMD EPYC).", "Together these used 2.5 vCPU-hours and 3 s of an H100."]}}